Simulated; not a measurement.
{"formula": "AgAu7Ga2", "space_group": "I4/mmm", "property": "Bader charges", "method": {"name": "r²SCAN, with Bader's analysis of the density", "program": "our DFT code", "known_error": "In our tests on over 100 crystals, our DFT code's and VASP's mean charges of an element differed by 0.01 e in the median, and by about 0.3 e at most, in perchlorates, where our DFT code's match a calculation with all the electrons."}, "notes": ["Sites are numbered by element in the order of the structure's list, and are given only where an element's atoms differ by 0.05 e or more.", "A Bader charge is not an oxidation state: in a salt it's usually smaller, and in an alloy it also counts how the atoms share the space.", "Our own script averages the atoms' charges, and gives any maximum of the density on a bond between two like atoms of a non-metal or metalloid to those atoms.", "Electrons between the atoms, as in an electride, count as an atom's unless the density has a maximum there.", "The values leave out spin–orbit coupling."], "structure": {"cell": {"a": 4.205, "c": 20.626}, "sites": [["Ag", "2a", 0, 0, 0], ["Au", "2b", 0, 0, 0.5], ["Au", "4d", 0, 0.5, 0.25], ["Au", "8g", 0, 0.5, 0.0981], ["Ga", "4e", 0, 0, 0.3264]], "relaxed_in": "r²SCAN", "starting_structure": "a calculated one from the Alexandria database"}, "values": {"mean_charges_e": {"Ag": 0.3, "Au": -0.28, "Ga": 0.81}, "charges_of_unlike_sites_e": {"Au1": -0.13, "Au2": -0.38, "Au3": -0.26}, "mean_basin_volumes_Å3": {"Ag": 15.5, "Au": 20.5, "Ga": 11.5}}, "ground_state": {"method": "r²SCAN", "program": "our DFT code", "energy_above_hull_meV_per_atom": 27, "magnetic_order": "none"}, "run_times": {"this_property": ["Our DFT code, r²SCAN single point with Bader charges (10 atoms, 576 k-points): 24 s on 4 vCPUs (AMD EPYC)."]}}